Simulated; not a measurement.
{"formula": "La2EuGe2S8", "space_group": "Cc", "property": "relaxed structure and formation energy", "method": {"name": "r²SCAN+rVV10", "program": "dft"}, "notes": ["A learned potential took the relaxation's first steps, and DFT finished it. No distortion of lower symmetry was looked for, except any that an order of spins or orbitals brings, so the crystal may be unstable against one.", "The hull is built from a list of measured and predicted phases of these elements, in the same method. Most of those were relaxed by a learned potential and then loosely by DFT, which in a few left the potential's cell as it was.", "A label such as La1 counts that element's sites, in the structure's order.", "Our list of phases has no other structure of this formula, so none was compared.", "r²SCAN can make the volume of a compound of divalent Eu 5% too small.", "r²SCAN+rVV10 can choose the wrong magnetic order, or give one to a crystal that really has none."], "caution": "Some of these results are doubtful; see the notes after them.", "values": {"formation_energy_eV_per_atom": -1.591, "energy_above_hull_meV_per_atom": 0, "cohesive_energy_eV_per_atom": 4.94, "band_gap_eV": 0.35, "gap_is_direct": true, "least_direct_gap_eV": 0.35, "density_g_per_cm3": 4.32, "volume_Å3_per_atom": 24.6, "magnetic_order": "ferromagnetic", "kind_of_order_is_decided_in_this_method": false, "net_moment_μB_per_formula_unit": 7.0, "dimensions_of_bonding": 3, "is_polar": true, "nearest_neighbours_Å": {"Ge–S": 2.19, "La–S": 2.85, "Eu–S": 2.91}, "neighbours": {"La1 and La2": "8 S at 2.85 to 3.27 Å", "Eu": "8 S (6 at 2.91 to 3.09 and 2 at 3.47 to 3.54 Å)", "Ge1 and Ge2": "4 S at 2.19 to 2.23 Å [GeS₄ tetrahedron]", "S1": "1 Ge at 2.23 Å and 3 La (1 at 2.92, 1 at 3.02 and 1 at 3.20 Å)", "S2 and S6": "1 Ge at 2.21 Å, 2 La at 2.85 to 2.97 Å and 1 Eu at 3.47 to 3.54 Å", "S3, S4, S5 and S8": "1 Ge at 2.20 to 2.23 Å, 2 La at 2.91 to 3.27 Å and 1 Eu at 2.91 to 3.09 Å", "S7": "1 Ge at 2.19 Å, 2 Eu at 2.91 and 3.06 Å and 1 La at 3.19 Å"}, "shortest_distances_of_other_pairs_Å": {"Eu–Ge": 3.67, "La–Ge": 3.69}, "lowest_mixture_of_other_formulas": [{"formula": "La4Ge3S12", "space_group": "R3c", "share_of_atoms": 0.487, "formation_energy_eV_per_atom": -1.576, "structure_is_from": "the Materials Project"}, {"formula": "Eu3Ge2S7", "space_group": "Pbam", "share_of_atoms": 0.308, "formation_energy_eV_per_atom": -1.476, "structure_is_by_analogy": true}, {"formula": "La2GeS5", "space_group": "P2_1/c", "share_of_atoms": 0.205, "formation_energy_eV_per_atom": -1.79, "structure_is_from": "the Materials Project"}], "energy_above_that_mixture_meV_per_atom": -2}, "structure": {"cell": {"a": 15.579, "b": 9.071, "c": 10.372, "beta": 119.22}, "sites": [["La", "4a", 0, 0.0629, 0], ["La", "4a", 0.1571, 0.4059, 0.5036], ["Eu", "4a", 0.335, 0.082, 0.0092], ["Ge", "4a", 0.0896, 0.2566, 0.7736], ["Ge", "4a", 0.4101, 0.255, 0.7343], ["S", "4a", 0.0604, 0.153, 0.3129], ["S", "4a", 0.0856, 0.4869, 0.7011], ["S", "4a", 0.1686, 0.1206, 0.6873], ["S", "4a", 0.1672, 0.2528, 0.0195], ["S", "4a", 0.3299, 0.2562, 0.4882], ["S", "4a", 0.3282, 0.4001, 0.8071], ["S", "4a", 0.4265, 0.0335, 0.8267], ["S", "4a", 0.4411, 0.3349, 0.1888]], "relaxed_in": "r²SCAN+rVV10", "before_relaxation": {"source": "a guess, made by putting other elements into another crystal's structure, and relaxing or resizing it with learned potentials", "space_group": "Cc", "cell": {"a": 15.796, "b": 9.197, "c": 10.387, "beta": 119.52}, "sites": [["La", "4a", 0, 0.0604, 0], ["La", "4a", 0.1571, 0.4055, 0.5036], ["Eu", "4a", 0.3387, 0.0861, 0.0082], ["Ge", "4a", 0.0907, 0.2551, 0.7759], ["Ge", "4a", 0.4091, 0.2543, 0.7313], ["S", "4a", 0.058, 0.1559, 0.3121], ["S", "4a", 0.0854, 0.4819, 0.7011], ["S", "4a", 0.1673, 0.1212, 0.6879], ["S", "4a", 0.1677, 0.2523, 0.021], ["S", "4a", 0.3294, 0.2562, 0.486], ["S", "4a", 0.3298, 0.3967, 0.8072], ["S", "4a", 0.4253, 0.0348, 0.823], ["S", "4a", 0.4434, 0.3347, 0.1899]]}}, "notes_on_the_results": {"notes": ["The lowest orders that were compared lie within 1 meV per magnetic atom of each other, so in this method the crystal would order only below about 10 K, if at all, unless other pairs of spins couple more strongly.", "Through its 8 S, La1 shares edges with 3 La, 1 Eu and 4 Ge, and corners with 4 La and 4 Eu. Through its 8 S, La2 shares edges with 1 La, 3 Eu and 4 Ge, and corners with 6 La and 2 Eu. Through its 8 S, Eu shares edges with 4 La and 4 Ge, and corners with 6 La and 2 Eu. Through its 4 S, each Ge shares edges with 4 La and 2 Eu.", "The formation energy is relative to double hcp La, distorted bcc Eu (antiferromagnetic in r²SCAN+rVV10), diamond Ge and orthorhombic S₈.", "The relaxed crystal is itself among the listed phases, one built by analogy with a form of BaLa₂Si₂S₈.", "The magnetic order is undecided, since the lowest states are too close to rank with confidence.", "The band gap is direct, at a point near k = (1, 0, −0.3). Both edges of the gap belong to the majority spin. The valence bands are as high at the zone-boundary point k = (0.5, 0.5, 0), to within 0.01 eV. r²SCAN puts europium's filled 4f states too high, so the real gap may be much wider than r²SCAN's. Here k is in the reciprocal axes of the conventional cell."], "on_the_method": {"known_error": "On compounds with a large volume per atom in our tests, it missed measured formation enthalpies by 0.06 eV per atom and volumes by 1.7% on average. Its competing phases and elements may have used any of our builds. Put on one zero, their energies agreed within 0.13 meV per atom in nine of ten, but about one magnetic run in fifty ended in another state."}}, "run_times": {"relaxation_and_ground_state": ["The learned potential PET-OMat, first guess at the structure, which DFT may not use (26 atoms): 12 s on 4 vCPUs (AMD EPYC).", "r²SCAN+rVV10 single point, 16 runs (spin-polarised): from 20 s (52 atoms, 12 k-points, light settings) to 3.6 min (52 atoms, 32 k-points) on 16 vCPUs, summing to 13 min.", "r²SCAN+rVV10 relaxation (26 atoms, 36 k-points, spin-polarised, 6 steps): 1.8 min on 16 vCPUs (Intel Xeon).", "r²SCAN+rVV10 single point with band energies, 2 runs (26 atoms, 4×4×4 k-mesh, spin-polarised): 55 s (bands at 59 k-points) and 3.0 min (bands at 76 k-points) on 16 vCPUs.", "Together these used 5.1 vCPU-hours."]}}